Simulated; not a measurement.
{"formula": "HfZr5N6", "space_group": "C2/m", "property": "Bader charges", "method": {"name": "r²SCAN, with Bader's analysis of the density", "program": "our DFT code", "known_error": "In our tests on over 100 crystals, our DFT code's and VASP's mean charges of an element differed by 0.01 e in the median, and by about 0.3 e at most, in perchlorates, where our DFT code's match a calculation with all the electrons."}, "notes": ["A Bader charge is not an oxidation state: in a salt it's usually smaller, and in an alloy it also counts how the atoms share the space.", "Our own script averages the atoms' charges, and gives any maximum of the density on a bond between two like atoms of a non-metal or metalloid to those atoms.", "Electrons between the atoms, as in an electride, count as an atom's unless the density has a maximum there.", "The values leave out spin–orbit coupling."], "values": {"mean_charges_e": {"Hf": 2.14, "Zr": 1.96, "N": -1.99}, "mean_basin_volumes_Å3": {"Hf": 10.9, "Zr": 11.5, "N": 12.5}}, "structure": {"cell": {"a": 5.607, "b": 9.709, "c": 5.603, "beta": 109.46}, "sites": [["Hf", "2a", 0, 0, 0], ["Zr", "2d", 0, 0.5, 0.5], ["Zr", "4g", 0, 0.3328, 0], ["Zr", "4h", 0, 0.1677, 0.5], ["N", "4i", 0.2456, 0, 0.7536], ["N", "8j", 0.2458, 0.1638, 0.246]], "relaxed_in": "r²SCAN", "starting_structure": "a calculated one from the Alexandria database"}, "ground_state": {"method": "r²SCAN", "program": "our DFT code", "energy_above_hull_meV_per_atom": 27, "magnetic_order": "none"}, "run_times": {"this_property": ["Our DFT code, r²SCAN single point with Bader charges (12 atoms, 600 k-points): 12 s on 16 vCPUs (AMD EPYC)."]}}